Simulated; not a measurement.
{"formula": "BaSr3Mg8", "space_group": "R3m", "property": "electric field gradients and quadrupole couplings", "method": {"name": "r²SCAN", "program": "dft", "known_error": "In our tests on 74 crystals, 83 quadrupole couplings of various elements lay typically 10% from the measured ones, and within 25% four times in five, though small ones can be far off."}, "notes": ["The gradients are for atoms at rest. Vzz is the tensor's principal value of largest size. A coupling is the size of eQVzz/h, for the isotope's tabulated quadrupole moment Q (Stone, IAEA, INDC(NDS)-0833, 2021). A site's number counts its element's sites in the structure's order."], "caution": "Some of these results are doubtful; see the notes after them.", "values": {"sites": {"Ba": {"Vzz_1e21_V_per_m2": -0.78, "asymmetry": 0.0, "isotope": "137Ba", "quadrupole_coupling_size_MHz": 4.43, "highest_NQR_line_MHz": 2.21}, "Sr1": {"Vzz_1e21_V_per_m2": null}, "Sr2": {"Vzz_1e21_V_per_m2": 0.44, "asymmetry": 0.0, "isotope": "87Sr", "quadrupole_coupling_size_MHz": 3.27, "highest_NQR_line_MHz": 0.545}, "Sr3": {"Vzz_1e21_V_per_m2": null}, "Mg1": {"Vzz_1e21_V_per_m2": 0.0}, "Mg2": {"Vzz_1e21_V_per_m2": 0.09, "asymmetry": 0.0, "Vzz_axis": "along c", "isotope": "25Mg", "quadrupole_coupling_size_MHz": 0.436, "highest_NQR_line_MHz": 0.131}, "Mg3": {"Vzz_1e21_V_per_m2": 0.1, "asymmetry": 0.71, "Vzz_axis": "at right angles to c", "isotope": "25Mg", "quadrupole_coupling_size_MHz": 0.465, "highest_NQR_line_MHz": 0.129}, "Mg4": {"Vzz_1e21_V_per_m2": -0.05, "asymmetry": 0.97, "Vzz_axis": "at 82° to its shortest bond (to Mg)", "isotope": "25Mg", "quadrupole_coupling_size_MHz": 0.228, "highest_NQR_line_MHz": 0.061}}}, "structure": {"cell": {"a": 6.482, "c": 31.766}, "sites": [["Ba", "3a", 0, 0, 0], ["Sr", "3a", 0, 0, 0.1252], ["Sr", "3a", 0, 0, 0.4996], ["Sr", "3a", 0, 0, 0.6242], ["Mg", "3a", 0, 0, 0.3119], ["Mg", "3a", 0, 0, 0.8125], ["Mg", "9b", 0.166, 0.834, 0.3967], ["Mg", "9b", 0.1674, 0.8326, 0.8946]], "relaxed_in": "r²SCAN", "starting_structure": "a calculated one from the Alexandria database"}, "ground_state": {"method": "r²SCAN", "program": "dft", "energy_above_hull_meV_per_atom": 7, "magnetic_order": "none"}, "notes_on_the_results": {"notes": ["In 10²¹ V/m², Vzz comes out as +0.24 (asymmetry 0.00) at Sr1 and −0.12 (asymmetry 0.00) at Sr3. That isn't given as a value, since it changes much with the k-points.", "At Mg2, a coarser mesh of k-points changes the gradient by 23%.", "At Mg3, a coarser mesh of k-points changes the gradient by 24%.", "At Mg4, a coarser mesh of k-points changes the gradient by 70%.", "At Mg1, Vzz is under 0.005 in size, and is counted as zero.", "At Ba and Sr2, a coarser mesh of k-points may change the gradient by up to a quarter, or by 0.04 × 10²¹ V/m² where it is small.", "Where the asymmetry is near 1, Vzz's sign and axis say little."]}, "run_times": {"this_property": ["r²SCAN single point with electric field gradients (12 atoms, 500 k-points): 22 s on 16 vCPUs (AMD EPYC).", "r²SCAN single point with electric field gradients (12 atoms, 256 k-points): 35 s on 4 vCPUs (AMD EPYC).", "Together these used 8.2 vCPU-minutes."]}}